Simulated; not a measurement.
{"formula": "Cs3Cd(NO3)I4", "space_group": "Pnma", "property": "electric field gradients and quadrupole couplings", "method": {"name": "r²SCAN+rVV10", "program": "dft", "known_error": "In our tests on 74 crystals, 83 quadrupole couplings of various elements lay typically 10% from the measured ones, and within 25% four times in five, though small ones can be far off."}, "notes": ["The gradients are for atoms at rest. Vzz is the tensor's principal value of largest size. A coupling is the size of eQVzz/h, for the isotope's tabulated quadrupole moment Q (Stone, IAEA, INDC(NDS)-0833, 2021). A site's number counts its element's sites in the structure's order.", "Spin–orbit coupling is left out, which can move the gradients at and beside I. In our tests it moved some heavy elements' by next to nothing, and Bi's in Bi₂Se₃ by over half.", "The remaining notes are on the crystal's structure and ground state.", "The gap in r²SCAN+rVV10 is typically 20 to 30% too narrow, by our tests.", "With spin–orbit coupling a gap in r²SCAN+rVV10 is usually too narrow, so it needn't be nearer the real one than the gap without."], "caution": "Some of these results are doubtful; see the notes after them.", "structure": {"cell": {"a": 10.009, "b": 11.747, "c": 14.175}, "sites": [["Cs", "4c", 0.0605, 0.25, 0.0569], ["Cs", "8d", 0.0949, 0.0113, 0.3185], ["Cd", "4c", 0.1744, 0.25, 0.598], ["N", "4c", 0.3135, 0.25, 0.2715], ["I", "4c", 0.1185, 0.25, 0.7902], ["I", "4c", 0.4434, 0.25, 0.0135], ["I", "8d", 0.1971, 0.5476, 0.0535], ["O", "4c", 0.1931, 0.25, 0.2463], ["O", "8d", 0.1274, 0.6573, 0.7849]], "relaxed_in": "r²SCAN+rVV10", "starting_structure": "a calculated one from the Materials Cloud three-dimensional crystals database, as copied in the data set Massive Atomic Diversity"}, "values": {"sites": {"Cs1": {"Vzz_1e21_V_per_m2": -3.43, "asymmetry": 0.39, "isotope": "133Cs", "quadrupole_coupling_size_MHz": 0.285, "highest_NQR_line_MHz": 0.06}, "Cs2": {"Vzz_1e21_V_per_m2": -2.58, "asymmetry": 0.54, "isotope": "133Cs", "quadrupole_coupling_size_MHz": 0.214, "highest_NQR_line_MHz": 0.044}, "Cd": {"Vzz_1e21_V_per_m2": 2.52, "asymmetry": 0.47}, "N": {"Vzz_1e21_V_per_m2": -0.167, "asymmetry": 0.05, "isotope": "14N", "quadrupole_coupling_size_MHz": 0.083, "highest_NQR_line_MHz": 0.063}, "I1": {"Vzz_1e21_V_per_m2": 32.6, "asymmetry": 0.08, "Vzz_axis": "towards a neighbouring Cd", "isotope": "127I", "quadrupole_coupling_size_MHz": 543, "highest_NQR_line_MHz": 163}, "I2": {"Vzz_1e21_V_per_m2": 32.1, "asymmetry": 0.05, "Vzz_axis": "towards a neighbouring Cd", "isotope": "127I", "quadrupole_coupling_size_MHz": 534, "highest_NQR_line_MHz": 160}, "I3": {"Vzz_1e21_V_per_m2": 33.5, "asymmetry": 0.11, "Vzz_axis": "towards a neighbouring Cd", "isotope": "127I", "quadrupole_coupling_size_MHz": 557, "highest_NQR_line_MHz": 167}, "O1": {"Vzz_1e21_V_per_m2": 21.6, "asymmetry": 0.84, "isotope": "17O", "quadrupole_coupling_size_MHz": 13.4, "highest_NQR_line_MHz": 3.63}, "O2": {"Vzz_1e21_V_per_m2": 21.5, "asymmetry": 0.87, "isotope": "17O", "quadrupole_coupling_size_MHz": 13.3, "highest_NQR_line_MHz": 3.6}}}, "ground_state": {"method": "r²SCAN+rVV10", "program": "dft", "energy_above_hull_meV_per_atom": 0, "magnetic_order": "none"}, "notes_on_the_results": {"notes": ["By Löwdin's projections, I1's p orbital along the axis of Vzz holds 1.72 electrons, and the two across it 1.87 each on average; I2's p orbital along the axis of Vzz holds 1.73 electrons, and the two across it 1.86 each on average; I3's p orbital along the axis of Vzz holds 1.71 electrons, and the two across it 1.86 each on average. These counts move charge from anions to cations, so they compare only between sites with like neighbours, and to about 0.03 electron. In our tests an imbalance of under 0.2 electron followed the gradient poorly.", "Where the asymmetry is near 1, Vzz's sign and axis say little.", "The remaining notes are on the crystal's structure and ground state.", "The ground state's band edges weren't searched for again with spin–orbit coupling, so its gap with that may be too wide."]}, "run_times": {"this_property": ["r²SCAN+rVV10 single point with electric field gradients (48 atoms, 24 k-points): 60 s on 16 vCPUs (Intel Xeon).", "r²SCAN+rVV10 single point (48 atoms, 24 k-points): 80 s on 16 vCPUs (AMD EPYC).", "Together these used 37 vCPU-minutes."]}}